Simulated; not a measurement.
{"formula": "SrAsO3", "space_group": "P1", "property": "dielectric response", "method": {"name": "r²SCAN perturbation theory, at 0 K", "program": "dft", "known_error": "In our tests against measurements, in r²SCAN, electronic permittivities of main-group and closed-shell compounds were typically 4% too high (65 crystals), and static ones under 20 were 4% off (85, mostly measured at room temperature)."}, "notes": ["The indices and the reflectance, at normal incidence, hold well below the gap and above the vibrations, and the polarisability is by Clausius and Mossotti's relation. A single permittivity is a mean over directions, and the single index and the reflectance follow from the mean electronic permittivity. The principal indices are listed lowest first, and the birefringence is their spread.", "Tensors have x along a and y in the plane of a and b, and a Born tensor is that of the atom at its site's listed position, with a row for each direction of the field. An element's sites are numbered in the structure's order.", "The listed frequencies are harmonic, at Γ and transverse, with each degenerate set given once. Stability away from Γ wasn't calculated.", "The static permittivity is for a cell that keeps its shape, so it leaves out any part from a piezoelectric strain.", "The remaining notes are on the crystal's structure and ground state.", "The gap in r²SCAN is typically 20 to 30% too narrow, by our tests."], "caution": "The crystal's structure or ground state is in some doubt; see the notes after the results.", "structure": {"cell": {"a": 4.743, "b": 5.634, "c": 6.887, "alpha": 106.59, "beta": 106.83, "gamma": 90.72}, "sites": [["Sr", "1a", 0, 0, 0], ["Sr", "1a", -0.1664, 0.3217, 0.5429], ["As", "1a", 0.3063, 0.8351, 0.5281], ["As", "1a", 0.469, 0.4865, 0.0975], ["O", "1a", 0.0909, 0.9819, 0.369], ["O", "1a", 0.142, 0.7362, 0.6798], ["O", "1a", 0.107, 0.4039, 0.9397], ["O", "1a", 0.3961, 0.5596, 0.3771], ["O", "1a", 0.6155, 0.0241, 0.6734], ["O", "1a", 0.5835, 0.2078, 0.1355]], "relaxed_in": "r²SCAN", "starting_structure": "a calculated one from the Open Quantum Materials Database"}, "values": {"static_permittivity": 8.42, "electronic_permittivity": 2.99, "ionic_permittivity": 5.42, "refractive_index": 1.73, "principal_refractive_indices": [1.699, 1.739, 1.751], "birefringence": 0.052, "reflectance_below_the_gap": 0.071, "electronic_polarisability_Å3_per_formula_unit": 8.0, "static_permittivity_tensor": [[9.38, -0.91, -0.73], [-0.91, 7.54, 0.98], [-0.73, 0.98, 8.34]], "electronic_permittivity_tensor": [[2.94, -0.07, -0.01], [-0.07, 2.98, 0.01], [-0.01, 0.01, 3.06]], "born_charges_e": [{"site": "Sr1", "mean": 2.55, "tensor": [[2.5, -0.1, -0.13], [-0.04, 2.44, -0.12], [-0.08, -0.06, 2.71]]}, {"site": "Sr2", "mean": 2.51, "tensor": [[2.32, 0.1, 0.3], [0, 2.7, -0.22], [0.14, -0.19, 2.52]]}, {"site": "As1", "mean": 3.41, "tensor": [[3.4, -0.15, -0.04], [0.04, 3.43, 0.11], [-0.18, 0.58, 3.41]]}, {"site": "As2", "mean": 2.15, "tensor": [[2.08, -0.41, 0.14], [-0.42, 1.75, 0.2], [0.28, -0.07, 2.61]]}, {"site": "O1", "mean": -1.74, "tensor": [[-1.54, 0.48, -0.22], [0.38, -1.93, 0.45], [-0.08, 0.35, -1.76]]}, {"site": "O2", "mean": -1.76, "tensor": [[-1.79, -0.4, 0.5], [-0.37, -1.66, 0.05], [0.55, 0.12, -1.83]]}, {"site": "O3", "mean": -1.76, "tensor": [[-1.94, -0.35, -0.66], [-0.05, -1.38, 0.11], [-1.01, -0.13, -1.97]]}, {"site": "O4", "mean": -1.86, "tensor": [[-1.56, 0.38, 0.67], [0.56, -1.5, -0.63], [0.91, -0.39, -2.53]]}, {"site": "O5", "mean": -1.74, "tensor": [[-1.86, -0.36, -0.38], [-0.46, -1.58, -0.13], [-0.5, -0.27, -1.77]]}, {"site": "O6", "mean": -1.75, "tensor": [[-1.61, 0.82, -0.18], [0.35, -2.26, 0.17], [-0.01, 0.07, -1.38]]}], "infrared_active_frequencies_cm-1": [67, 82, 92, 120, 127, 140, 143, 153, 165, 203, 222, 224, 254, 282, 322, 332, 357, 405, 410, 432, 462, 694, 715, 790, 840, 853, 865], "permittivity_that_each_adds": [0.37, 0.22, 0.34, 0.73, 0.28, 0.4, 0.35, 0.14, 0.53, 0.07, 0.26, 0.15, 0.11, 0.18, 0.16, 0.13, 0.11, 0.11, 0.12, 0.09, 0.1, 0.19, 0.13, 0.03, 0.05, 0.07, 0.04], "other_optical_frequencies_cm-1": [], "highest_polar_longitudinal_frequency_cm-1": 899}, "ground_state": {"method": "r²SCAN", "program": "dft", "energy_above_hull_meV_per_atom": 68, "magnetic_order": "none"}, "notes_on_the_results": {"notes": ["Of the 5.42 that the ions add to the mean permittivity, 0.73 comes from the vibration at 120 cm⁻¹ (kinetic energy 43% Sr, 33% O and 24% As) and 0.53 from that at 165 cm⁻¹ (46% Sr, 32% O and 22% As). The lowest vibration that adds 0.1 or more is at 67 cm⁻¹ (72% Sr and 21% O), and adds 0.37. The polar vibrations' mean frequency, weighted by what each adds and taken over inverse squares, is 134 cm⁻¹.", "The lowest optical vibration's kinetic energy is 72% Sr and 21% O, and the highest one's 89% O and 11% As.", "The remaining notes are on the crystal's structure and ground state.", "The crystal's relaxation moved far from the starting structure."]}, "run_times": {"this_property": ["r²SCAN DFPT Γ-point phonons, permittivity and Born charges with their ground state (10 atoms, 60 k-points, further k-points of its own for the field's response): 42 s on 16 vCPUs (Intel Xeon)."]}}